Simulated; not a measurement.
{"formula": "Dy2Rh3Ge5", "space_group": "Ibam", "property": "plasma frequency and Fermi velocity", "method": {"name": "r²SCAN", "program": "Our DFT code and BoltzTraP2 26.3.1", "known_error": "In our tests on 28 metals, its plasma frequencies missed the measured ones by 13% in the median and were mostly too high, most of all in the magnets Fe and FeSn, at 1.7 and 2.6 times the measured."}, "notes": ["BoltzTraP2 interpolated the bands from 3928 irreducible k-points. The sums over the Fermi surface are at 300 K, without spin–orbit coupling. The plasma frequency is Drude's, unscreened. All electrons are taken to have one mean free path λ, which isn't calculated. Correlations that make electrons heavier are left out.", "The remaining notes are on the crystal's structure and ground state.", "Dy is calculated as trivalent, with its 4f electrons held in the core, so their moment and levels are left out. Its PAW file is pslibrary's, regenerated with an added f projector that was set by agreement with VASP."], "caution": "The crystal's structure or ground state is in some doubt; see the notes after the results.", "structure": {"cell": {"a": 10.051, "b": 11.85, "c": 5.922}, "sites": [["Dy", "8j", 0.2284, 0.3654, 0], ["Rh", "4a", 0, 0, 0.25], ["Rh", "8j", 0.1069, 0.6423, 0], ["Ge", "4b", 0.5, 0, 0.25], ["Ge", "8g", 0, 0.2202, 0.25], ["Ge", "8j", 0.1635, 0.0977, 0]], "relaxed_in": "r²SCAN", "starting_structure": "a calculated one from the Materials Project"}, "values": {"plasma_frequency_eV": 2.61, "rms_fermi_velocity_1e5_m_per_s": 3.33, "resistivity_times_mean_free_path_1e-16_ohm_m2": 26.4, "lowest_plasma_frequency_eV": 2.35, "highest_plasma_frequency_eV": 2.85, "resistivity_times_mean_free_path_along_best_axis_1e-16_ohm_m2": 23.3, "resistivity_times_mean_free_path_along_worst_axis_1e-16_ohm_m2": 33.8}, "ground_state": {"method": "r²SCAN", "program": "our DFT code", "energy_above_hull_meV_per_atom": 0, "magnetic_order_without_4f_moments": "none"}, "notes_on_the_results": {"notes": ["The plasma frequency is 2.85 eV along c, 2.62 along b and 2.35 along a, with a root mean square of 2.61. On their own k-mesh, these sums have 0.42 states per eV and atom at the Fermi level.", "The resistivity times λ is 23.3 × 10⁻¹⁶ Ω m² along c, 24.4 along b and 33.8 along a, with a harmonic mean of 26.4.", "The remaining notes are on the crystal's structure and ground state.", "The crystal's relaxation began in space group C2/c with 20 atoms in the primitive cell, and ended within 0.03 Å of the higher symmetry of space group Ibam.", "Learned potentials relaxed some other structures of this formula and put them higher, and DFT didn't calculate them, so one may still be lower."]}, "run_times": {"this_property": ["Our DFT code, r²SCAN single point with band energies, 14 runs (20 atoms, 144 k-points): from 26 s (bands at 72 k-points) to 2.5 min (bands at 786 k-points) on 16 vCPUs (AMD EPYC), summing to 23 min.", "BoltzTraP2, band interpolation and Boltzmann transport, 4 runs (20 atoms, 7 bands): from 2 s (72 irreducible k-points) to 8 s (1,256 irreducible k-points) on 4 vCPUs, summing to 17 s.", "BoltzTraP2, band interpolation and Boltzmann transport (20 atoms, 7 bands, 3,928 irreducible k-points): 35 s on 32 vCPUs (AMD EPYC).", "Together these used 6.6 vCPU-hours."]}}